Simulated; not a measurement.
{"material": "amorphous Zr₀.₈Ga₀.₂O₁.₉ on GaN", "family": "amorphous insulators on GaN and silicon carbide", "design": {"channel": "GaN", "host": "Zr", "guest": "Ga", "share": 0.2, "nitrogen": 0}, "what": "one periodic stack of amorphous Zr₀.₈Ga₀.₂O₁.₉ and GaN(0001), with two interfaces", "formula": "Ga128Zr32H18N120O85", "method": "Quenched from the melt with the learned potential PET-MAD, and partly relaxed in r²SCAN with the channel's inner planes held. The barriers use this stack's line-up, HSE06 edges for the channel, and dielectric-dependent PBE0 edges for the vibrating glass. The channel is two mirrored halves, whose backs are capped with hydrogen and face each other across a gap.", "check_against_measurements": {"summary": "Barriers for holes were compared with 18 photoemission values from three groups, mostly of simple oxides on GaN. A change of insulator within one group's values was 0.63 eV off, against 1.03 eV for predicting no change, but among the metal oxides alone it was hardly better than predicting no change. Barriers for electrons failed the same check (1.6 eV off, no better than no change), and oxynitrides, the interface's own dipole and the other properties are unchecked.", "properties": {"barrier for holes": {"bar": "missed, with an error in a change of 0.63 eV, where 0.5 was allowed and predicting no change gives 1.03", "least_change_taken_as_resolved": "0.65 eV"}}, "failed": {"barrier for electrons": "an error in a change of 1.63 eV, against a bar of 0.50 and 1.60 for predicting no change"}}, "known_limit": "Against 12 measured cases on GaN and SiC, ten of this method's conduction edges were within about 0.8 eV, as often high as low. MgO's was about 3 eV too low, and that of an oxide of Al and Ti 1.5 eV too high. So a change in the barrier for electrons between insulators was no better than predicting none.", "caveats": ["By our own rule, a cell is partly crystallised if its cations' strongest Bragg peak is over half a perfect crystal's. Glassy ones have 0.15 to 0.4 of it, and some lie between.", "The hybrid's gaps of these glasses can miss those of real films by about 2 eV either way. Silica's is 9.9 eV against a measured 8.9 (Afanas'ev and Stesmans, 2000), and MgO's barriers on GaN are 2.3 eV for holes and 0.1 for electrons, against a measured 1.2 and 2.8 (Supardan and colleagues, 2019)."], "against_photoemission": "This very pair wasn't compared. In the check's ZrO₂ on GaN, the insulator's conduction edge over the channel's valence edge is 0.32 eV below one group's measured value, and the barrier for holes is 0.75 eV above one group's measured value. This design may miss by another amount.", "quench_ps": 13.8, "partly_crystallised": false, "strongest_bragg_peak_of_the_cations": 0.305, "barriers_ev": {"electrons": 1.208, "holes": 1.171}, "r2scan_gap_at_one_k_point_ev": 2.325, "largest_force_left_ev_angstrom": 0.052, "structure_from_learned_potential": {"lattice_angstrom": [[9.567, 5.524, 0.0], [-9.567, 5.524, 0.0], [0.0, 0.0, 46.829]], "sites_fractional": [["Ga", 0.0015, 0.5009, 0.5969], ["Ga", 0.1656, 0.8316, 0.5979], ["Ga", 0.0027, 0.0012, 0.5982], ["Ga", 0.1704, 0.333, 0.5988], ["Ga", 0.3352, 0.6679, 0.5981], ["Ga", 0.3403, 0.1673, 0.5981], ["Ga", 0.5041, 0.5017, 0.5974], ["Ga", 0.6661, 0.8332, 0.6], ["Ga", 0.5035, 0.9984, 0.5987], ["Ga", 0.6733, 0.3324, 0.6004], ["Ga", 0.8337, 0.6702, 0.5997], ["Ga", 0.8421, 0.1684, 0.5998], ["N", 0.1681, 0.6672, 0.5843], ["N", 0.3349, 0.9982, 0.5857], ["N", 0.1716, 0.1664, 0.5852], ["N", 0.3354, 0.5003, 0.5854], ["N", 0.5016, 0.8333, 0.5847], ["N", 0.5075, 0.3348, 0.5852], ["N", 0.6684, 0.6688, 0.5851], ["N", 0.8346, 0.9991, 0.586], ["N", 0.6728, 0.1657, 0.5857], ["N", 0.8334, 0.5026, 0.586], ["N", 0.0005, 0.8342, 0.5849], ["N", 0.0057, 0.335, 0.5848], ["Ga", 0.1671, 0.6668, 0.5431], ["Ga", 0.3336, 0.9996, 0.5437], ["Ga", 0.1673, 0.1666, 0.5436], ["Ga", 0.3333, 0.5, 0.5436], ["Ga", 0.5006, 0.8335, 0.5436], ["Ga", 0.5016, 0.3336, 0.5437], ["Ga", 0.6672, 0.6675, 0.5437], ["Ga", 0.8329, 0.9997, 0.5441], ["Ga", 0.6678, 0.1667, 0.5441], ["Ga", 0.8325, 0.5003, 0.544], ["Ga", 0.9997, 0.8332, 0.5435], ["Ga", 0.0006, 0.3331, 0.5434], ["N", 0.0, 0.5, 0.53], ["N", 0.1667, 0.8333, 0.53], ["N", 0.0, 0.0, 0.53], ["N", 0.1667, 0.3333, 0.53], ["N", 0.3333, 0.6667, 0.53], ["N", 0.3333, 0.1667, 0.53], ["N", 0.5, 0.5, 0.53], ["N", 0.6667, 0.8333, 0.53], ["N", 0.5, 0.0, 0.53], ["N", 0.6667, 0.3333, 0.53], ["N", 0.8333, 0.6667, 0.53], ["N", 0.8333, 0.1667, 0.53], ["Ga", 0.0, 0.5, 0.4882], ["Ga", 0.1667, 0.8333, 0.4882], ["Ga", 0.0, 0.0, 0.4882], ["Ga", 0.1667, 0.3333, 0.4882], ["Ga", 0.3333, 0.6667, 0.4882], ["Ga", 0.3333, 0.1667, 0.4882], ["Ga", 0.5, 0.5, 0.4882], ["Ga", 0.6667, 0.8333, 0.4882], ["Ga", 0.5, 0.0, 0.4882], ["Ga", 0.6667, 0.3333, 0.4882], ["Ga", 0.8333, 0.6667, 0.4882], ["Ga", 0.8333, 0.1667, 0.4882], ["N", 0.1667, 0.6667, 0.4746], ["N", 0.3333, 1.0, 0.4746], ["N", 0.1667, 0.1667, 0.4746], ["N", 0.3333, 0.5, 0.4746], ["N", 0.5, 0.8333, 0.4746], ["N", 0.5, 0.3333, 0.4746], ["N", 0.6667, 0.6667, 0.4746], ["N", 0.8333, 1.0, 0.4746], ["N", 0.6667, 0.1667, 0.4746], ["N", 0.8333, 0.5, 0.4746], ["N", 0.0, 0.8333, 0.4746], ["N", 1.0, 0.3333, 0.4746], ["Ga", 0.1667, 0.6667, 0.4328], ["Ga", 0.3333, 1.0, 0.4328], ["Ga", 0.1667, 0.1667, 0.4328], ["Ga", 0.3333, 0.5, 0.4328], ["Ga", 0.5, 0.8333, 0.4328], ["Ga", 0.5, 0.3333, 0.4328], ["Ga", 0.6667, 0.6667, 0.4328], ["Ga", 0.8333, 1.0, 0.4328], ["Ga", 0.6667, 0.1667, 0.4328], ["Ga", 0.8333, 0.5, 0.4328], ["Ga", 0.0, 0.8333, 0.4328], ["Ga", 1.0, 0.3333, 0.4328], ["N", 0.0, 0.5, 0.4191], ["N", 0.1667, 0.8333, 0.4191], ["N", 0.0, 0.0, 0.4191], ["N", 0.1667, 0.3333, 0.4191], ["N", 0.3333, 0.6667, 0.4191], ["N", 0.3333, 0.1667, 0.4191], ["N", 0.5, 0.5, 0.4191], ["N", 0.6667, 0.8333, 0.4191], ["N", 0.5, 0.0, 0.4191], ["N", 0.6667, 0.3333, 0.4191], ["N", 0.8333, 0.6667, 0.4191], ["N", 0.8333, 0.1667, 0.4191], ["Ga", 0.0, 0.5, 0.3773], ["Ga", 0.1667, 0.8333, 0.3773], ["Ga", 0.0, 0.0, 0.3773], ["Ga", 0.1667, 0.3333, 0.3773], ["Ga", 0.3333, 0.6667, 0.3773], ["Ga", 0.3333, 0.1667, 0.3773], ["Ga", 0.5, 0.5, 0.3773], ["Ga", 0.6667, 0.8333, 0.3773], ["Ga", 0.5, 0.0, 0.3773], ["Ga", 0.6667, 0.3333, 0.3773], ["Ga", 0.8333, 0.6667, 0.3773], ["Ga", 0.8333, 0.1667, 0.3773], ["N", 0.1667, 0.6667, 0.3636], ["N", 0.3333, 1.0, 0.3636], ["N", 0.1667, 0.1667, 0.3636], ["N", 0.3333, 0.5, 0.3636], ["N", 0.5, 0.8333, 0.3636], ["N", 0.5, 0.3333, 0.3636], ["N", 0.6667, 0.6667, 0.3636], ["N", 0.8333, 1.0, 0.3636], ["N", 0.6667, 0.1667, 0.3636], ["N", 0.8333, 0.5, 0.3636], ["N", 0.0, 0.8333, 0.3636], ["N", 1.0, 0.3333, 0.3636], ["H", 0.3333, 1.0, 0.3419], ["H", 0.1667, 0.1667, 0.3419], ["H", 0.3333, 0.5, 0.3419], ["H", 0.5, 0.8333, 0.3419], ["H", 0.6667, 0.6667, 0.3419], ["H", 0.6667, 0.1667, 0.3419], ["H", 0.8333, 0.5, 0.3419], ["H", 0.0, 0.8333, 0.3419], ["H", 1.0, 0.3333, 0.3419], ["Ga", 0.0018, 0.5052, 0.9986], ["Ga", 0.1649, 0.8357, 0.0003], ["Ga", 0.9948, 0.0015, 0.0013], ["Ga", 0.1651, 0.3359, 0.9994], ["Ga", 0.3309, 0.6697, 1.0], ["Ga", 0.3286, 0.1672, 0.9986], ["Ga", 0.4968, 0.5034, 0.9996], ["Ga", 0.6627, 0.8341, 0.0023], ["Ga", 0.4997, 0.0042, 0.0005], ["Ga", 0.6673, 0.3322, 0.0008], ["Ga", 0.8314, 0.6665, 0.0008], ["Ga", 0.832, 0.1675, 0.9988], ["N", 0.1655, 0.6693, 0.0137], ["N", 0.3324, 0.0027, 0.0135], ["N", 0.1633, 0.1687, 0.0137], ["N", 0.3315, 0.5035, 0.014], ["N", 0.4962, 0.8352, 0.0141], ["N", 0.4984, 0.3347, 0.012], ["N", 0.6653, 0.6676, 0.0141], ["N", 0.8297, 0.002, 0.0143], ["N", 0.6669, 0.1666, 0.0143], ["N", 0.8336, 0.5011, 0.0138], ["N", 0.9969, 0.8344, 0.0138], ["N", 0.9968, 0.3358, 0.0124], ["Ga", 0.1665, 0.6667, 0.0553], ["Ga", 0.3334, 0.0006, 0.0552], ["Ga", 0.1667, 0.1674, 0.0552], ["Ga", 0.3331, 0.5006, 0.0553], ["Ga", 0.4989, 0.8334, 0.0556], ["Ga", 0.4995, 0.3334, 0.0547], ["Ga", 0.6665, 0.6663, 0.0556], ["Ga", 0.8332, 0.0009, 0.0558], ["Ga", 0.6671, 0.1664, 0.0556], ["Ga", 0.834, 0.5001, 0.0553], ["Ga", 0.9997, 0.8334, 0.0555], ["Ga", 0.9995, 0.3337, 0.0546], ["N", 0.0, 0.5, 0.0691], ["N", 0.1667, 0.8333, 0.0691], ["N", 0.0, 0.0, 0.0691], ["N", 0.1667, 0.3333, 0.0691], ["N", 0.3333, 0.6667, 0.0691], ["N", 0.3333, 0.1667, 0.0691], ["N", 0.5, 0.5, 0.0691], ["N", 0.6667, 0.8333, 0.0691], ["N", 0.5, 0.0, 0.0691], ["N", 0.6667, 0.3333, 0.0691], ["N", 0.8333, 0.6667, 0.0691], ["N", 0.8333, 0.1667, 0.0691], ["Ga", 0.0, 0.5, 0.1109], ["Ga", 0.1667, 0.8333, 0.1109], ["Ga", 0.0, 0.0, 0.1109], ["Ga", 0.1667, 0.3333, 0.1109], ["Ga", 0.3333, 0.6667, 0.1109], ["Ga", 0.3333, 0.1667, 0.1109], ["Ga", 0.5, 0.5, 0.1109], ["Ga", 0.6667, 0.8333, 0.1109], ["Ga", 0.5, 0.0, 0.1109], ["Ga", 0.6667, 0.3333, 0.1109], ["Ga", 0.8333, 0.6667, 0.1109], ["Ga", 0.8333, 0.1667, 0.1109], ["N", 0.1667, 0.6667, 0.1246], ["N", 0.3333, 1.0, 0.1246], ["N", 0.1667, 0.1667, 0.1246], ["N", 0.3333, 0.5, 0.1246], ["N", 0.5, 0.8333, 0.1246], ["N", 0.5, 0.3333, 0.1246], ["N", 0.6667, 0.6667, 0.1246], ["N", 0.8333, 1.0, 0.1246], ["N", 0.6667, 0.1667, 0.1246], ["N", 0.8333, 0.5, 0.1246], ["N", 0.0, 0.8333, 0.1246], ["N", 1.0, 0.3333, 0.1246], ["Ga", 0.1667, 0.6667, 0.1664], ["Ga", 0.3333, 1.0, 0.1664], ["Ga", 0.1667, 0.1667, 0.1664], ["Ga", 0.3333, 0.5, 0.1664], ["Ga", 0.5, 0.8333, 0.1664], ["Ga", 0.5, 0.3333, 0.1664], ["Ga", 0.6667, 0.6667, 0.1664], ["Ga", 0.8333, 1.0, 0.1664], ["Ga", 0.6667, 0.1667, 0.1664], ["Ga", 0.8333, 0.5, 0.1664], ["Ga", 0.0, 0.8333, 0.1664], ["Ga", 1.0, 0.3333, 0.1664], ["N", 0.0, 0.5, 0.1801], ["N", 0.1667, 0.8333, 0.1801], ["N", 0.0, 0.0, 0.1801], ["N", 0.1667, 0.3333, 0.1801], ["N", 0.3333, 0.6667, 0.1801], ["N", 0.3333, 0.1667, 0.1801], ["N", 0.5, 0.5, 0.1801], ["N", 0.6667, 0.8333, 0.1801], ["N", 0.5, 0.0, 0.1801], ["N", 0.6667, 0.3333, 0.1801], ["N", 0.8333, 0.6667, 0.1801], ["N", 0.8333, 0.1667, 0.1801], ["Ga", 0.0, 0.5, 0.2218], ["Ga", 0.1667, 0.8333, 0.2218], ["Ga", 0.0, 0.0, 0.2218], ["Ga", 0.1667, 0.3333, 0.2218], ["Ga", 0.3333, 0.6667, 0.2218], ["Ga", 0.3333, 0.1667, 0.2218], ["Ga", 0.5, 0.5, 0.2218], ["Ga", 0.6667, 0.8333, 0.2218], ["Ga", 0.5, 0.0, 0.2218], ["Ga", 0.6667, 0.3333, 0.2218], ["Ga", 0.8333, 0.6667, 0.2218], ["Ga", 0.8333, 0.1667, 0.2218], ["N", 0.1667, 0.6667, 0.2355], ["N", 0.3333, 1.0, 0.2355], ["N", 0.1667, 0.1667, 0.2355], ["N", 0.3333, 0.5, 0.2355], ["N", 0.5, 0.8333, 0.2355], ["N", 0.5, 0.3333, 0.2355], ["N", 0.6667, 0.6667, 0.2355], ["N", 0.8333, 1.0, 0.2355], ["N", 0.6667, 0.1667, 0.2355], ["N", 0.8333, 0.5, 0.2355], ["N", 0.0, 0.8333, 0.2355], ["N", 1.0, 0.3333, 0.2355], ["H", 0.3333, 1.0, 0.2573], ["H", 0.1667, 0.1667, 0.2573], ["H", 0.3333, 0.5, 0.2573], ["H", 0.5, 0.8333, 0.2573], ["H", 0.6667, 0.6667, 0.2573], ["H", 0.6667, 0.1667, 0.2573], ["H", 0.8333, 0.5, 0.2573], ["H", 0.0, 0.8333, 0.2573], ["H", 1.0, 0.3333, 0.2573], ["O", 0.5021, 0.9948, 0.6383], ["O", 0.4611, 0.1733, 0.6914], ["O", 0.6263, 0.961, 0.8015], ["O", 0.3424, 0.3781, 0.9061], ["O", 0.6395, 0.488, 0.6875], ["Zr", 0.5603, 0.8365, 0.8826], ["O", 0.9781, 0.6184, 0.9073], ["Zr", 0.6324, 0.0986, 0.8281], ["O", 0.3289, 0.8184, 0.6812], ["O", 0.1526, 0.8391, 0.9611], ["O", 0.8228, 0.7897, 0.6915], ["O", 0.8722, 0.9308, 0.7971], ["Zr", 0.9948, 0.3079, 0.8305], ["Zr", 0.7489, 0.4619, 0.8238], ["O", 0.6186, 0.5322, 0.8153], ["O", 0.9987, 0.499, 0.6362], ["O", 0.5083, 0.6483, 0.7871], ["Zr", 0.5619, 0.4882, 0.7723], ["O", 0.0003, 0.4836, 0.8492], ["O", 0.271, 0.2794, 0.6872], ["O", 0.1806, 0.3649, 0.9612], ["O", 0.7162, 0.1792, 0.7457], ["Zr", 0.3998, 0.8696, 0.7214], ["O", 0.6905, 0.3012, 0.6393], ["O", 0.8342, 0.4492, 0.729], ["O", 0.509, 0.9734, 0.8605], ["O", 0.2156, 0.4727, 0.8238], ["O", 0.2943, 0.1459, 0.9604], ["O", 0.9807, 0.2556, 0.7848], ["O", 0.0978, 0.0955, 0.9053], ["Zr", 0.6578, 0.843, 0.7748], ["Zr", 0.6017, 0.3371, 0.8878], ["Zr", 0.3321, 0.9682, 0.8811], ["O", 0.7066, 0.6854, 0.7514], ["Ga", 0.3127, 0.9856, 0.7798], ["O", 0.144, 0.1379, 0.745], ["O", 0.5693, 0.8892, 0.7432], ["Ga", 0.4918, 0.8295, 0.6601], ["O", 0.9651, 0.8498, 0.8569], ["O", 0.4472, 0.1542, 0.9004], ["Zr", 0.8303, 0.49, 0.9373], ["O", 0.3781, 0.844, 0.9106], ["Zr", 0.0669, 0.1598, 0.6682], ["O", 0.823, 0.1218, 0.8445], ["Zr", 0.6372, 0.3471, 0.7115], ["O", 0.0149, 0.0052, 0.6382], ["Zr", 0.8808, 0.8197, 0.7323], ["O", 0.2371, 0.811, 0.792], ["O", 0.8254, 0.7014, 0.6387], ["Zr", 0.8418, 0.3443, 0.7689], ["Zr", 0.17, 0.7152, 0.93], ["O", 0.5016, 0.6888, 0.6838], ["Zr", 0.6388, 0.6554, 0.667], ["O", 0.6919, 0.8381, 0.855], ["Zr", 0.0502, 0.1149, 0.7833], ["O", 0.8246, 0.1458, 0.9585], ["O", 0.2707, 0.0867, 0.8559], ["Zr", 0.884, 0.3273, 0.664], ["O", 0.5833, 0.2683, 0.8446], ["O", 0.4123, 0.6584, 0.858], ["O", 0.654, 0.8356, 0.9624], ["O", 0.5069, 0.6932, 0.9159], ["Ga", 0.3652, 0.3372, 0.6531], ["O", 0.3375, 0.0055, 0.7395], ["O", 0.167, 0.8858, 0.9082], ["O", 0.725, 0.24, 0.6908], ["Zr", 0.3731, 0.2059, 0.8218], ["Zr", 0.1588, 0.6601, 0.6612], ["O", 0.3914, 0.3642, 0.8495], ["Ga", 0.5215, 0.1544, 0.6557], ["O", 0.2026, 0.5599, 0.9095], ["O", 0.5046, 0.4969, 0.6374], ["O", 0.0692, 0.1539, 0.8282], ["O", 0.7031, 0.4205, 0.7779], ["O", 0.9016, 0.1932, 0.638], ["Zr", 0.2925, 0.1579, 0.7192], ["O", 0.7746, 0.5191, 0.8648], ["O", 0.2132, 0.0704, 0.7941], ["Zr", 0.9819, 0.6831, 0.864], ["O", 0.0053, 0.7543, 0.7505], ["Zr", 0.7449, 0.0699, 0.7162], ["O", 0.0114, 0.5425, 0.9591], ["O", 0.8039, 0.6366, 0.9612], ["O", 0.0437, 0.7234, 0.6906], ["O", 0.9703, 0.9899, 0.9616], ["Zr", 0.9945, 0.8372, 0.6633], ["Ga", 0.6749, 0.1559, 0.9399], ["Zr", 0.3176, 0.4948, 0.935], ["O", 0.9352, 0.6441, 0.817], ["O", 0.0944, 0.0117, 0.6915], ["O", 0.1942, 0.3138, 0.6379], ["O", 0.1922, 0.7489, 0.8634], ["Ga", 0.813, 0.9845, 0.9413], ["O", 0.6592, 0.9928, 0.917], ["Ga", 0.0561, 0.6963, 0.7868], ["O", 0.0502, 0.4888, 0.689], ["Zr", 0.1383, 0.0093, 0.9385], ["O", 0.0219, 0.53, 0.7686], ["O", 0.6363, 0.8152, 0.6386], ["Zr", 0.0399, 0.6034, 0.7254], ["Zr", 0.4166, 0.5318, 0.825], ["O", 0.3799, 0.3613, 0.7932], ["O", 0.3327, 0.6945, 0.9596], ["O", 0.1076, 0.3366, 0.8698], ["Zr", 0.6673, 0.6694, 0.9347], ["O", 0.4926, 0.5367, 0.9609], ["O", 0.3251, 0.6836, 0.6369], ["Zr", 0.2162, 0.2409, 0.878], ["O", 0.1279, 0.8034, 0.6371], ["O", 0.5853, 0.9636, 0.6914], ["Ga", 0.4974, 0.8487, 0.9425], ["O", 0.6995, 0.3176, 0.9624], ["O", 0.735, 0.3005, 0.9102], ["Zr", 0.8839, 0.9576, 0.8408], ["O", 0.9307, 0.1827, 0.6924], ["O", 0.6653, 0.5039, 0.9152], ["O", 0.4701, 0.1051, 0.802], ["O", 0.841, 0.9739, 0.7426], ["O", 0.2441, 0.6921, 0.7326], ["O", 0.7986, 0.3018, 0.812], ["O", 0.7991, 0.8478, 0.9159], ["Zr", 0.1971, 0.5616, 0.8658], ["O", 0.5196, 0.0115, 0.9608], ["O", 0.3804, 0.1884, 0.6374], ["O", 0.4749, 0.3302, 0.7379]]}, "structure_after_r2scan": {"lattice_angstrom": [[9.567, 5.524, 0.0], [-9.567, 5.524, 0.0], [0.0, 0.0, 46.829]], "sites_fractional": [["Ga", 0.0003, 0.498, 0.5967], ["Ga", 0.164, 0.8288, 0.5981], ["Ga", 0.0018, 0.9986, 0.5982], ["Ga", 0.1695, 0.3297, 0.5994], ["Ga", 0.3342, 0.6651, 0.5982], ["Ga", 0.3405, 0.1641, 0.5991], ["Ga", 0.5021, 0.4977, 0.5987], ["Ga", 0.6644, 0.8293, 0.6009], ["Ga", 0.5033, 0.9964, 0.5996], ["Ga", 0.6719, 0.3302, 0.6003], ["Ga", 0.8309, 0.666, 0.5997], ["Ga", 0.8407, 0.1662, 0.6], ["N", 0.1672, 0.665, 0.5844], ["N", 0.3343, 0.9955, 0.5861], ["N", 0.1717, 0.1638, 0.5856], ["N", 0.3344, 0.4972, 0.5858], ["N", 0.5012, 0.8314, 0.5852], ["N", 0.5058, 0.3321, 0.5856], ["N", 0.6656, 0.665, 0.5855], ["N", 0.8331, 0.9965, 0.5864], ["N", 0.6718, 0.1636, 0.5859], ["N", 0.8326, 0.5002, 0.5858], ["N", 0.9983, 0.831, 0.5851], ["N", 0.0051, 0.332, 0.585], ["Ga", 0.1671, 0.6667, 0.5432], ["Ga", 0.3337, 0.9995, 0.544], ["Ga", 0.1676, 0.1664, 0.5438], ["Ga", 0.3333, 0.4996, 0.5439], ["Ga", 0.5006, 0.8335, 0.5439], ["Ga", 0.5013, 0.3335, 0.5439], ["Ga", 0.6666, 0.6669, 0.544], ["Ga", 0.8325, 0.9993, 0.5443], ["Ga", 0.6675, 0.1663, 0.5442], ["Ga", 0.8323, 0.5001, 0.5439], ["Ga", 0.9994, 0.8328, 0.5436], ["Ga", 0.0007, 0.3327, 0.5435], ["N", 0.0, 0.5, 0.53], ["N", 0.1667, 0.8333, 0.53], ["N", 0.0, 0.0, 0.53], ["N", 0.1667, 0.3333, 0.53], ["N", 0.3333, 0.6667, 0.53], ["N", 0.3333, 0.1667, 0.53], ["N", 0.5, 0.5, 0.53], ["N", 0.6667, 0.8333, 0.53], ["N", 0.5, 0.0, 0.53], ["N", 0.6667, 0.3333, 0.53], ["N", 0.8333, 0.6667, 0.53], ["N", 0.8333, 0.1667, 0.53], ["Ga", 0.0, 0.5, 0.4882], ["Ga", 0.1667, 0.8333, 0.4882], ["Ga", 0.0, 0.0, 0.4882], ["Ga", 0.1667, 0.3333, 0.4882], ["Ga", 0.3333, 0.6667, 0.4882], ["Ga", 0.3333, 0.1667, 0.4882], ["Ga", 0.5, 0.5, 0.4882], ["Ga", 0.6667, 0.8333, 0.4882], ["Ga", 0.5, 0.0, 0.4882], ["Ga", 0.6667, 0.3333, 0.4882], ["Ga", 0.8333, 0.6667, 0.4882], ["Ga", 0.8333, 0.1667, 0.4882], ["N", 0.1667, 0.6667, 0.4746], ["N", 0.3333, 1.0, 0.4746], ["N", 0.1667, 0.1667, 0.4746], ["N", 0.3333, 0.5, 0.4746], ["N", 0.5, 0.8333, 0.4746], ["N", 0.5, 0.3333, 0.4746], ["N", 0.6667, 0.6667, 0.4746], ["N", 0.8333, 1.0, 0.4746], ["N", 0.6667, 0.1667, 0.4746], ["N", 0.8333, 0.5, 0.4746], ["N", 0.0, 0.8333, 0.4746], ["N", 1.0, 0.3333, 0.4746], ["Ga", 0.1667, 0.6667, 0.4328], ["Ga", 0.3333, 1.0, 0.4328], ["Ga", 0.1667, 0.1667, 0.4328], ["Ga", 0.3333, 0.5, 0.4328], ["Ga", 0.5, 0.8333, 0.4328], ["Ga", 0.5, 0.3333, 0.4328], ["Ga", 0.6667, 0.6667, 0.4328], ["Ga", 0.8333, 1.0, 0.4328], ["Ga", 0.6667, 0.1667, 0.4328], ["Ga", 0.8333, 0.5, 0.4328], ["Ga", 0.0, 0.8333, 0.4328], ["Ga", 1.0, 0.3333, 0.4328], ["N", 0.0, 0.5, 0.4191], ["N", 0.1667, 0.8333, 0.4191], ["N", 0.0, 0.0, 0.4191], ["N", 0.1667, 0.3333, 0.4191], ["N", 0.3333, 0.6667, 0.4191], ["N", 0.3333, 0.1667, 0.4191], ["N", 0.5, 0.5, 0.4191], ["N", 0.6667, 0.8333, 0.4191], ["N", 0.5, 0.0, 0.4191], ["N", 0.6667, 0.3333, 0.4191], ["N", 0.8333, 0.6667, 0.4191], ["N", 0.8333, 0.1667, 0.4191], ["Ga", 0.0, 0.5, 0.3773], ["Ga", 0.1667, 0.8333, 0.3773], ["Ga", 0.0, 0.0, 0.3773], ["Ga", 0.1667, 0.3333, 0.3773], ["Ga", 0.3333, 0.6667, 0.3773], ["Ga", 0.3333, 0.1667, 0.3773], ["Ga", 0.5, 0.5, 0.3773], ["Ga", 0.6667, 0.8333, 0.3773], ["Ga", 0.5, 0.0, 0.3773], ["Ga", 0.6667, 0.3333, 0.3773], ["Ga", 0.8333, 0.6667, 0.3773], ["Ga", 0.8333, 0.1667, 0.3773], ["N", 0.1667, 0.6667, 0.3636], ["N", 0.3333, 1.0, 0.3636], ["N", 0.1667, 0.1667, 0.3636], ["N", 0.3333, 0.5, 0.3636], ["N", 0.5, 0.8333, 0.3636], ["N", 0.5, 0.3333, 0.3636], ["N", 0.6667, 0.6667, 0.3636], ["N", 0.8333, 1.0, 0.3636], ["N", 0.6667, 0.1667, 0.3636], ["N", 0.8333, 0.5, 0.3636], ["N", 0.0, 0.8333, 0.3636], ["N", 1.0, 0.3333, 0.3636], ["H", 0.3333, 1.0, 0.3419], ["H", 0.1667, 0.1667, 0.3419], ["H", 0.3333, 0.5, 0.3419], ["H", 0.5, 0.8333, 0.3419], ["H", 0.6667, 0.6667, 0.3419], ["H", 0.6667, 0.1667, 0.3419], ["H", 0.8333, 0.5, 0.3419], ["H", 0.0, 0.8333, 0.3419], ["H", 1.0, 0.3333, 0.3419], ["Ga", 0.0022, 0.506, 0.9986], ["Ga", 0.1651, 0.8363, 0.0001], ["Ga", 0.9958, 0.0026, 0.0015], ["Ga", 0.1658, 0.337, 0.9994], ["Ga", 0.3315, 0.6708, 0.9997], ["Ga", 0.3291, 0.1677, 0.9986], ["Ga", 0.497, 0.5043, 0.9994], ["Ga", 0.6634, 0.8348, 0.0023], ["Ga", 0.5004, 0.005, 0.0004], ["Ga", 0.6681, 0.3326, 0.0007], ["Ga", 0.8312, 0.6665, 0.0008], ["Ga", 0.8325, 0.1678, 0.999], ["N", 0.1661, 0.6702, 0.0136], ["N", 0.3329, 0.0031, 0.0134], ["N", 0.1643, 0.17, 0.0138], ["N", 0.3321, 0.5048, 0.0139], ["N", 0.4967, 0.8359, 0.014], ["N", 0.4992, 0.3357, 0.0118], ["N", 0.6653, 0.668, 0.0141], ["N", 0.8304, 0.0025, 0.0145], ["N", 0.6675, 0.1671, 0.0144], ["N", 0.8342, 0.5016, 0.0138], ["N", 0.9973, 0.8347, 0.0137], ["N", 0.9974, 0.3365, 0.0124], ["Ga", 0.1666, 0.6669, 0.0552], ["Ga", 0.3334, 0.0006, 0.0551], ["Ga", 0.1668, 0.1677, 0.0552], ["Ga", 0.3332, 0.5008, 0.0552], ["Ga", 0.4989, 0.8335, 0.0555], ["Ga", 0.4996, 0.3336, 0.0546], ["Ga", 0.6664, 0.6664, 0.0556], ["Ga", 0.8332, 0.0009, 0.0558], ["Ga", 0.6671, 0.1664, 0.0556], ["Ga", 0.834, 0.5001, 0.0553], ["Ga", 0.9997, 0.8333, 0.0554], ["Ga", 0.9996, 0.3339, 0.0546], ["N", 0.0, 0.5, 0.0691], ["N", 0.1667, 0.8333, 0.0691], ["N", 0.0, 0.0, 0.0691], ["N", 0.1667, 0.3333, 0.0691], ["N", 0.3333, 0.6667, 0.0691], ["N", 0.3333, 0.1667, 0.0691], ["N", 0.5, 0.5, 0.0691], ["N", 0.6667, 0.8333, 0.0691], ["N", 0.5, 0.0, 0.0691], ["N", 0.6667, 0.3333, 0.0691], ["N", 0.8333, 0.6667, 0.0691], ["N", 0.8333, 0.1667, 0.0691], ["Ga", 0.0, 0.5, 0.1109], ["Ga", 0.1667, 0.8333, 0.1109], ["Ga", 0.0, 0.0, 0.1109], ["Ga", 0.1667, 0.3333, 0.1109], ["Ga", 0.3333, 0.6667, 0.1109], ["Ga", 0.3333, 0.1667, 0.1109], ["Ga", 0.5, 0.5, 0.1109], ["Ga", 0.6667, 0.8333, 0.1109], ["Ga", 0.5, 0.0, 0.1109], ["Ga", 0.6667, 0.3333, 0.1109], ["Ga", 0.8333, 0.6667, 0.1109], ["Ga", 0.8333, 0.1667, 0.1109], ["N", 0.1667, 0.6667, 0.1246], ["N", 0.3333, 1.0, 0.1246], ["N", 0.1667, 0.1667, 0.1246], ["N", 0.3333, 0.5, 0.1246], ["N", 0.5, 0.8333, 0.1246], ["N", 0.5, 0.3333, 0.1246], ["N", 0.6667, 0.6667, 0.1246], ["N", 0.8333, 1.0, 0.1246], ["N", 0.6667, 0.1667, 0.1246], ["N", 0.8333, 0.5, 0.1246], ["N", 0.0, 0.8333, 0.1246], ["N", 1.0, 0.3333, 0.1246], ["Ga", 0.1667, 0.6667, 0.1664], ["Ga", 0.3333, 1.0, 0.1664], ["Ga", 0.1667, 0.1667, 0.1664], ["Ga", 0.3333, 0.5, 0.1664], ["Ga", 0.5, 0.8333, 0.1664], ["Ga", 0.5, 0.3333, 0.1664], ["Ga", 0.6667, 0.6667, 0.1664], ["Ga", 0.8333, 1.0, 0.1664], ["Ga", 0.6667, 0.1667, 0.1664], ["Ga", 0.8333, 0.5, 0.1664], ["Ga", 0.0, 0.8333, 0.1664], ["Ga", 1.0, 0.3333, 0.1664], ["N", 0.0, 0.5, 0.1801], ["N", 0.1667, 0.8333, 0.1801], ["N", 0.0, 0.0, 0.1801], ["N", 0.1667, 0.3333, 0.1801], ["N", 0.3333, 0.6667, 0.1801], ["N", 0.3333, 0.1667, 0.1801], ["N", 0.5, 0.5, 0.1801], ["N", 0.6667, 0.8333, 0.1801], ["N", 0.5, 0.0, 0.1801], ["N", 0.6667, 0.3333, 0.1801], ["N", 0.8333, 0.6667, 0.1801], ["N", 0.8333, 0.1667, 0.1801], ["Ga", 0.0, 0.5, 0.2218], ["Ga", 0.1667, 0.8333, 0.2218], ["Ga", 0.0, 0.0, 0.2218], ["Ga", 0.1667, 0.3333, 0.2218], ["Ga", 0.3333, 0.6667, 0.2218], ["Ga", 0.3333, 0.1667, 0.2218], ["Ga", 0.5, 0.5, 0.2218], ["Ga", 0.6667, 0.8333, 0.2218], ["Ga", 0.5, 0.0, 0.2218], ["Ga", 0.6667, 0.3333, 0.2218], ["Ga", 0.8333, 0.6667, 0.2218], ["Ga", 0.8333, 0.1667, 0.2218], ["N", 0.1667, 0.6667, 0.2355], ["N", 0.3333, 1.0, 0.2355], ["N", 0.1667, 0.1667, 0.2355], ["N", 0.3333, 0.5, 0.2355], ["N", 0.5, 0.8333, 0.2355], ["N", 0.5, 0.3333, 0.2355], ["N", 0.6667, 0.6667, 0.2355], ["N", 0.8333, 1.0, 0.2355], ["N", 0.6667, 0.1667, 0.2355], ["N", 0.8333, 0.5, 0.2355], ["N", 0.0, 0.8333, 0.2355], ["N", 1.0, 0.3333, 0.2355], ["H", 0.3333, 1.0, 0.2573], ["H", 0.1667, 0.1667, 0.2573], ["H", 0.3333, 0.5, 0.2573], ["H", 0.5, 0.8333, 0.2573], ["H", 0.6667, 0.6667, 0.2573], ["H", 0.6667, 0.1667, 0.2573], ["H", 0.8333, 0.5, 0.2573], ["H", 0.0, 0.8333, 0.2573], ["H", 1.0, 0.3333, 0.2573], ["O", 0.5076, 0.9938, 0.6392], ["O", 0.4463, 0.156, 0.6936], ["O", 0.639, 0.9604, 0.8025], ["O", 0.3398, 0.3819, 0.9054], ["O", 0.6257, 0.4696, 0.6902], ["Zr", 0.5511, 0.8347, 0.8818], ["O", 0.9773, 0.6225, 0.9074], ["Zr", 0.6309, 0.0959, 0.827], ["O", 0.3259, 0.8126, 0.6808], ["O", 0.1532, 0.8412, 0.9608], ["O", 0.8161, 0.7729, 0.6928], ["O", 0.88, 0.9368, 0.7967], ["Zr", 0.9909, 0.3091, 0.8306], ["Zr", 0.7511, 0.4641, 0.8231], ["O", 0.6209, 0.5353, 0.8144], ["O", 0.9966, 0.4942, 0.6359], ["O", 0.5087, 0.6519, 0.7865], ["Zr", 0.5729, 0.5048, 0.7717], ["O", 0.996, 0.4845, 0.8486], ["O", 0.2562, 0.2572, 0.6879], ["O", 0.1817, 0.3688, 0.9613], ["O", 0.6984, 0.1815, 0.7444], ["Zr", 0.3915, 0.8629, 0.7213], ["O", 0.6914, 0.3034, 0.639], ["O", 0.8352, 0.4369, 0.7271], ["O", 0.5061, 0.9747, 0.8598], ["O", 0.2111, 0.4735, 0.8237], ["O", 0.2947, 0.1471, 0.9604], ["O", 0.978, 0.254, 0.7839], ["O", 0.1028, 0.1024, 0.9051], ["Zr", 0.6616, 0.8437, 0.7726], ["Zr", 0.6046, 0.3391, 0.8876], ["Zr", 0.3313, 0.9733, 0.8802], ["O", 0.7218, 0.7021, 0.7531], ["Ga", 0.3108, 0.9854, 0.7808], ["O", 0.1058, 0.0696, 0.7449], ["O", 0.5578, 0.8917, 0.7447], ["Ga", 0.4892, 0.8195, 0.6604], ["O", 0.9643, 0.8562, 0.8572], ["O", 0.4469, 0.1574, 0.8999], ["Zr", 0.8323, 0.4916, 0.9373], ["O", 0.3793, 0.8485, 0.9103], ["Zr", 0.0517, 0.1523, 0.6679], ["O", 0.8227, 0.1257, 0.8452], ["Zr", 0.6293, 0.331, 0.7144], ["O", 0.0085, 0.9984, 0.6383], ["Zr", 0.914, 0.8588, 0.7304], ["O", 0.2264, 0.8128, 0.7943], ["O", 0.8162, 0.687, 0.639], ["Zr", 0.8407, 0.3401, 0.7683], ["Zr", 0.1716, 0.7197, 0.9293], ["O", 0.4958, 0.6766, 0.6845], ["Zr", 0.6334, 0.6415, 0.6689], ["O", 0.6923, 0.8395, 0.8567], ["Zr", 0.0527, 0.1158, 0.7844], ["O", 0.8248, 0.1453, 0.9588], ["O", 0.2765, 0.0956, 0.8547], ["Zr", 0.8779, 0.3275, 0.6639], ["O", 0.5853, 0.274, 0.844], ["O", 0.4083, 0.6596, 0.8575], ["O", 0.655, 0.8365, 0.9625], ["O", 0.5081, 0.6964, 0.9159], ["Ga", 0.358, 0.3242, 0.6543], ["O", 0.3309, 0.997, 0.7406], ["O", 0.1691, 0.8908, 0.9078], ["O", 0.7014, 0.2251, 0.688], ["Zr", 0.3847, 0.2188, 0.8213], ["Zr", 0.1564, 0.657, 0.661], ["O", 0.3918, 0.3716, 0.8489], ["Ga", 0.5292, 0.1523, 0.658], ["O", 0.2024, 0.5634, 0.9092], ["O", 0.4976, 0.4857, 0.6388], ["O", 0.0672, 0.1552, 0.8289], ["O", 0.7034, 0.4219, 0.7766], ["O", 0.8982, 0.1918, 0.6386], ["Zr", 0.2917, 0.1508, 0.7211], ["O", 0.7742, 0.5224, 0.8641], ["O", 0.2246, 0.0863, 0.7939], ["Zr", 0.9795, 0.6881, 0.8638], ["O", 0.0028, 0.7545, 0.7494], ["Zr", 0.7337, 0.0681, 0.7162], ["O", 0.0116, 0.544, 0.9592], ["O", 0.8008, 0.6338, 0.9615], ["O", 0.0453, 0.7241, 0.6902], ["O", 0.9742, 0.995, 0.962], ["Zr", 0.9826, 0.8266, 0.6629], ["Ga", 0.6776, 0.1568, 0.9396], ["Zr", 0.3167, 0.4973, 0.9346], ["O", 0.9327, 0.65, 0.8172], ["O", 0.057, 0.9937, 0.6927], ["O", 0.1893, 0.3051, 0.6387], ["O", 0.1886, 0.7494, 0.8641], ["Ga", 0.8145, 0.9846, 0.9414], ["O", 0.661, 0.992, 0.917], ["Ga", 0.0481, 0.6992, 0.7859], ["O", 0.045, 0.4871, 0.6885], ["Zr", 0.1391, 0.0126, 0.9383], ["O", 0.0125, 0.5305, 0.7689], ["O", 0.6346, 0.8066, 0.6396], ["Zr", 0.0344, 0.6029, 0.725], ["Zr", 0.4122, 0.534, 0.8233], ["O", 0.3835, 0.371, 0.7926], ["O", 0.3332, 0.6973, 0.9594], ["O", 0.1026, 0.3385, 0.8699], ["Zr", 0.6675, 0.6692, 0.9344], ["O", 0.4915, 0.538, 0.9607], ["O", 0.3233, 0.6777, 0.6371], ["Zr", 0.2153, 0.2445, 0.8769], ["O", 0.1228, 0.7983, 0.6371], ["O", 0.5794, 0.9496, 0.6919], ["Ga", 0.499, 0.8508, 0.9421], ["O", 0.7025, 0.3185, 0.9624], ["O", 0.7371, 0.3014, 0.91], ["Zr", 0.88, 0.9601, 0.8407], ["O", 0.9208, 0.1844, 0.6927], ["O", 0.6649, 0.503, 0.9151], ["O", 0.4713, 0.1028, 0.802], ["O", 0.8264, 0.9772, 0.7412], ["O", 0.2372, 0.6852, 0.7329], ["O", 0.797, 0.3012, 0.8114], ["O", 0.8096, 0.847, 0.9178], ["Zr", 0.1931, 0.5616, 0.8654], ["O", 0.5214, 0.0133, 0.9607], ["O", 0.3823, 0.1822, 0.6386], ["O", 0.461, 0.3166, 0.7391]]}, "definitions": "The barrier for holes is the channel's valence edge less the insulator's, and that for electrons is the insulator's conduction edge less the channel's. By our own rule, the glass's valence edge passes over one filled level for every 20 anions, which in oxides usually puts it 0.2 to 0.7 eV under the highest, and with nitrogen can put it further. Its conduction edge passes over up to as many empty levels that are spread over fewer than ten atoms.", "run_times": ["r²SCAN and HSE06 on the channel's crystal (4 atoms): 11 s on 16 vCPUs (Intel Xeon).", "melt, quench and vibrations of the glass with PET-MAD, 6 runs (116 atoms): 1,118 to 2,377 s each on 4 vCPUs (AMD EPYC, Intel Xeon).", "r²SCAN relaxation of the glass in the DFT code, 6 runs (116 atoms): 289 to 874 s each on 16 vCPUs (AMD EPYC, Intel Xeon).", "levels of the glass in the DFT code, once with HSE06 and twice with dielectric-dependent PBE0, 6 runs (116 atoms): 383 to 644 s each on 16 vCPUs (AMD EPYC, Intel Xeon).", "melt and quench of the insulator on the channel with PET-MAD, 10 runs (293 atoms): 792 to 1,807 s each on 16 vCPUs (AMD EPYC, Intel Xeon).", "r²SCAN relaxation of the stack in the DFT code, 10 runs (383 atoms): 392 to 703 s each on 16 vCPUs (AMD EPYC, Intel Xeon)."]}